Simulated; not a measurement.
{"material": "amorphous SiO₂/largely crystalline HfO₂ with an oxide layer of 75% Ta and 25% In", "family": "dipole layers between amorphous silica and largely crystalline hafnia", "design": {"dopant": "In", "codopant": "Ta", "share": 75}, "added_cations_1e14_per_cm2": {"In": 1.81, "Ta": 5.44}, "method": "Learned potentials made this structure. NEP89 quenched the two films, and PET-MAD relaxed them, and then, with every mass set to 25 u, melted the middle of the stack at 5000 K, held it at 3200 K for 4.5 ps, cooled it to 1400 K in 9 ps and then to 100 K, and relaxed it. r²SCAN at 500 eV (PAW, Γ point, dipole correction) then relaxed it for up to 12 steps, towards 0.12 eV/Å. Atoms tagged 0 stayed where the potentials put them, and those tagged 2 moved as one body. The undoped stacks' and crystalline oxides' values were calculated beforehand in the DFT code, with the same PAW files. A threshold shift is the vacuum step of a blank, which is the same stack with a layer of HfO₂, less this stack's.", "check_against_measurements": "This method missed its check: for six elements, differences between mean shifts were 0.32 V off, where 0.25 was allowed and predicting no change gives 0.44. That supports a large change's direction, and not its size. The other quantities are unchecked. No measured shift was compared for In.", "limits": "There is no silicon channel, gate metal or fixed charge, and the layer was put at the interface by hand. The potentials have no explicit long-range electrostatics. PET-MAD's energies favour large dipoles more than r²SCAN's do, so it probably exaggerates differences between layers. The slab's free faces can set its gap. The melt's height is fixed by an assumed volume for each oxide, which the added thickness mostly repeats.", "note": "This is one small glass. Its step scatters from glass to glass by 0.6 to 1.2 V, depending on the layer, so only the mean of many is a prediction. A state's shares are as the DFT code divides it among the atoms, and another division would give other shares.", "zero_of_the_shifts": "The blank only adds HfO₂ to HfO₂, which should shift nothing, yet its vacuum step lies 0.26 ± 0.05 V from that of the stack with no layer, for an unknown cause. So the zero of these shifts is unsure by about that much, and those from the blank were mostly more negative than the measured ones. This layer's mean shift is negative from the blank and positive from the stack with no layer, so the calculation doesn't show which way it moves a threshold.", "threshold_shift_of_all_cells_V": {"mean": -0.148, "standard_error": 0.063, "cells": 125, "mean_from_the_stack_with_no_layer": 0.108}, "r2SCAN": {"vacuum_step_hafnia_less_silica_eV": -2.169, "slab_gap_eV": 2.735, "highest_filled_state_shares": {"O": 0.95, "Si": 0.04, "Hf": 0.0, "Ta": 0.0, "In": 0.01}, "lowest_empty_state_shares": {"O": 0.41, "Si": 0.02, "Hf": 0.04, "Ta": 0.35, "In": 0.18}, "threshold_shift_V": 0.542, "largest_force_left_eV_per_angstrom": 0.066, "dopants": {"In": {"effective_coordination_number": 4.42, "oxygen_bond_angstrom": 2.093, "share_of_its_oxygens_on_Si": 0.56, "share_of_its_oxygens_on_Hf": 0.11}, "Ta": {"effective_coordination_number": 4.79, "oxygen_bond_angstrom": 1.925, "share_of_its_oxygens_on_Si": 0.28, "share_of_its_oxygens_on_Hf": 0.44}}, "Si_O_Si_bridges": 41, "oxygens_on_one_Si": 14, "O_O_bonds": 0}, "structure_from_the_learned_potentials": {"cell_angstrom": [10.5, 10.5, 30.0], "elements": "O O O Si O Si Si Si O O O O O O Si O Si Si O O O O O O Si O Si O O Si Si Si O Si O O O Si Si O O O O O O O O Si O O O Si O Si O O O O O O Si O Si O Si O Si O Si O Si O O O O O O O Hf O O O O O O Hf Hf Hf O Hf O Hf O O Hf O O O O O O O O O O Hf O O Hf O O O O Hf O Hf Hf O O O O Hf O Hf O O Hf O O O Hf Hf O O Hf Hf Hf Hf O Hf Hf O O Hf Ta O O O Ta O O Ta O Ta Ta O O In O O O O O O O O In O O Ta", "tags": "10100011111111100111100011000101010111110011101110101110000000100111000011211211212212221111122212121121122211221111222221211221111121222221222111111111111111111111111111", "positions_angstrom": [[9.493, 5.888, 14.992], [4.009, 0.845, 5.99], [1.03, 2.123, 12.696], [4.506, 9.771, 6.104], [3.148, 3.468, 6.457], [2.521, 4.906, 7.053], [3.611, 5.124, 9.983], [9.27, 2.92, 9.494], [4.976, 1.458, 13.767], [7.434, 7.261, 16.222], [8.878, 1.817, 13.012], [0.286, 0.177, 11.41], [2.857, 6.257, 10.837], [0.429, 9.503, 19.222], [5.081, 2.667, 12.652], [4.399, 2.02, 8.35], [7.486, 9.611, 6.296], [3.781, 2.179, 9.962], [2.966, 9.569, 14.676], [2.52, 1.25, 10.473], [0.128, 0.483, 14.688], [7.993, 0.663, 6.154], [10.472, 0.589, 6.539], [8.596, 8.468, 5.882], [9.028, 7.195, 15.892], [7.64, 5.903, 10.074], [9.773, 7.464, 6.437], [3.448, 8.718, 5.393], [9.188, 4.302, 8.567], [1.053, 1.568, 11.133], [3.411, 1.947, 7.052], [10.35, 9.864, 15.867], [0.634, 7.739, 5.548], [10.026, 4.655, 14.07], [2.069, 1.305, 7.71], [6.158, 7.543, 11.563], [4.183, 9.107, 12.09], [10.328, 1.794, 13.77], [1.485, 7.027, 11.252], [8.211, 3.014, 10.71], [2.666, 6.396, 6.345], [0.243, 10.16, 8.935], [9.198, 8.719, 10.622], [3.128, 3.627, 10.306], [0.226, 6.103, 11.013], [9.349, 5.873, 6.365], [5.808, 9.782, 10.081], [5.764, 9.112, 11.542], [1.369, 8.44, 10.489], [8.902, 1.745, 8.433], [4.919, 2.055, 11.142], [9.834, 4.478, 7.078], [5.162, 5.273, 10.408], [8.143, 3.116, 12.318], [0.221, 2.595, 10.169], [1.863, 9.152, 7.233], [10.144, 7.732, 8.014], [6.03, 9.548, 5.523], [9.42, 3.087, 6.273], [0.948, 4.583, 7.227], [9.185, 1.55, 6.833], [3.348, 5.159, 8.41], [6.209, 6.506, 10.276], [7.209, 9.273, 7.859], [2.166, 7.961, 6.119], [6.596, 3.241, 12.772], [0.077, 9.452, 10.359], [2.109, 0.998, 16.781], [1.078, 0.036, 7.595], [4.611, 9.432, 7.702], [5.838, 8.989, 8.657], [5.655, 7.423, 9.045], [8.27, 7.811, 20.801], [3.779, 7.922, 16.815], [1.726, 4.294, 24.554], [4.962, 10.467, 16.309], [5.351, 8.503, 14.476], [4.165, 0.785, 24.604], [9.692, 0.722, 19.269], [8.468, 9.293, 18.82], [1.761, 2.547, 22.598], [10.259, 3.144, 14.764], [1.725, 0.794, 24.551], [6.978, 7.788, 24.555], [0.594, 0.874, 20.951], [5.602, 4.288, 23.081], [0.354, 4.29, 23.079], [8.271, 6.037, 24.179], [0.655, 4.325, 20.84], [6.924, 2.341, 20.325], [5.967, 9.193, 18.63], [2.072, 6.086, 20.511], [0.126, 4.049, 17.214], [4.168, 4.287, 24.605], [5.602, 0.786, 23.082], [9.415, 0.79, 24.607], [3.092, 7.928, 20.638], [1.763, 9.538, 22.597], [8.426, 0.572, 20.776], [9.418, 4.289, 24.604], [2.898, 3.492, 18.001], [0.55, 7.634, 20.986], [9.734, 2.541, 22.789], [3.141, 6.322, 18.63], [9.967, 7.202, 17.245], [8.269, 9.536, 24.18], [9.739, 9.542, 22.791], [4.486, 2.536, 22.791], [7.096, 9.563, 20.477], [6.335, 4.279, 20.99], [7.012, 6.039, 22.596], [9.737, 6.039, 22.786], [3.265, 4.341, 20.348], [1.69, 7.051, 17.214], [5.736, 7.839, 20.894], [10.031, 4.293, 19.12], [8.268, 2.538, 24.182], [4.487, 9.536, 22.789], [7.014, 9.533, 22.598], [6.977, 4.291, 24.552], [1.727, 7.787, 24.548], [7.296, 10.169, 17.354], [1.763, 6.035, 22.592], [9.736, 7.716, 19.418], [0.759, 6.176, 18.944], [4.488, 6.036, 22.789], [0.351, 0.792, 23.081], [5.865, 0.718, 20.944], [3.102, 0.922, 20.42], [8.659, 5.751, 19.371], [1.997, 9.756, 20.473], [2.083, 2.547, 20.498], [9.419, 7.787, 24.601], [8.807, 2.878, 19.674], [0.354, 7.788, 23.076], [5.606, 7.786, 23.082], [3.018, 6.036, 24.177], [3.017, 2.538, 24.18], [4.167, 7.786, 24.605], [7.021, 6.134, 20.524], [3.019, 9.535, 24.179], [7.011, 2.537, 22.599], [6.974, 0.787, 24.552], [4.46, 7.92, 19.135], [4.518, 4.55, 18.491], [2.506, 3.325, 15.358], [3.093, 9.487, 18.57], [1.884, 7.503, 12.823], [5.864, 10.392, 14.378], [8.951, 4.417, 12.891], [4.88, 5.01, 16.703], [1.556, 2.846, 16.954], [3.973, 3.804, 13.121], [3.176, 9.927, 16.673], [3.469, 8.204, 13.548], [7.367, 0.186, 15.346], [0.771, 2.265, 18.859], [5.423, 6.831, 15.844], [3.996, 6.382, 14.173], [9.447, 8.648, 15.228], [9.555, 0.174, 17.056], [5.634, 6.137, 18.999], [2.015, 5.866, 15.793], [5.604, 3.142, 18.868], [1.061, 4.941, 13.493], [1.23, 9.032, 16.44], [9.334, 6.878, 9.698], [6.555, 10.0, 12.642], [7.392, 1.157, 18.488], [2.755, 4.802, 14.254]]}, "structure_after_r2SCAN": {"cell_angstrom": [10.5, 10.5, 30.0], "elements": "O O O Si O Si Si Si O O O O O O Si O Si Si O O O O O O Si O Si O O Si Si Si O Si O O O Si Si O O O O O O O O Si O O O Si O Si O O O O O O Si O Si O Si O Si O Si O Si O O O O O O O Hf O O O O O O Hf Hf Hf O Hf O Hf O O Hf O O O O O O O O O O Hf O O Hf O O O O Hf O Hf Hf O O O O Hf O Hf O O Hf O O O Hf Hf O O Hf Hf Hf Hf O Hf Hf O O Hf Ta O O O Ta O O Ta O Ta Ta O O In O O O O O O O O In O O Ta", "tags": "10100011111111100111100011000101010111110011101110101110000000100111000011211211212212221111122212121121122211221111222221211221111121222221222111111111111111111111111111", "positions_angstrom": [[9.618, 5.885, 14.91], [4.009, 0.845, 5.99], [1.107, 2.156, 12.618], [4.506, 9.771, 6.104], [3.148, 3.468, 6.457], [2.521, 4.906, 7.053], [3.631, 5.108, 9.976], [9.302, 2.914, 9.474], [5.038, 1.451, 13.714], [7.571, 7.286, 16.119], [8.957, 1.801, 12.988], [0.334, 0.181, 11.399], [2.878, 6.239, 10.838], [0.575, 9.468, 19.086], [5.164, 2.652, 12.598], [4.399, 2.02, 8.35], [7.486, 9.611, 6.296], [3.818, 2.172, 9.946], [3.122, 9.616, 14.588], [2.573, 1.224, 10.441], [0.276, 0.479, 14.586], [7.993, 0.663, 6.154], [10.472, 0.589, 6.539], [8.596, 8.468, 5.882], [9.16, 7.204, 15.78], [7.661, 5.9, 10.069], [9.773, 7.464, 6.437], [3.448, 8.718, 5.393], [9.188, 4.302, 8.567], [1.105, 1.562, 11.074], [3.411, 1.947, 7.052], [10.489, 9.856, 15.75], [0.634, 7.739, 5.548], [10.136, 4.64, 13.998], [2.069, 1.305, 7.71], [6.194, 7.539, 11.546], [4.258, 9.139, 12.032], [10.427, 1.792, 13.693], [1.518, 7.029, 11.254], [8.262, 2.996, 10.698], [2.666, 6.396, 6.345], [0.243, 10.16, 8.935], [9.231, 8.708, 10.638], [3.155, 3.612, 10.309], [0.246, 6.116, 11.037], [9.349, 5.873, 6.365], [5.857, 9.804, 10.056], [5.843, 9.117, 11.502], [1.4, 8.444, 10.495], [8.902, 1.745, 8.433], [4.984, 2.045, 11.096], [9.834, 4.478, 7.078], [5.181, 5.265, 10.399], [8.215, 3.094, 12.299], [0.272, 2.587, 10.107], [1.863, 9.152, 7.233], [10.144, 7.732, 8.014], [6.03, 9.548, 5.523], [9.42, 3.087, 6.273], [0.948, 4.583, 7.227], [9.185, 1.55, 6.833], [3.348, 5.159, 8.41], [6.226, 6.496, 10.258], [7.209, 9.273, 7.859], [2.166, 7.961, 6.119], [6.674, 3.22, 12.76], [0.102, 9.45, 10.36], [2.26, 0.99, 16.688], [1.078, 0.036, 7.595], [4.611, 9.432, 7.702], [5.838, 8.989, 8.657], [5.655, 7.423, 9.045], [8.405, 7.789, 20.658], [3.888, 7.909, 16.676], [1.887, 4.261, 24.412], [5.114, 10.437, 16.246], [5.471, 8.503, 14.374], [4.326, 0.752, 24.462], [9.844, 0.707, 19.129], [8.611, 9.295, 18.694], [1.922, 2.514, 22.456], [10.376, 3.13, 14.706], [1.886, 0.76, 24.409], [7.138, 7.755, 24.413], [0.739, 0.843, 20.807], [5.763, 4.255, 22.939], [0.515, 4.257, 22.937], [8.432, 6.004, 24.037], [0.798, 4.29, 20.71], [7.059, 2.308, 20.156], [6.111, 9.144, 18.504], [2.219, 6.047, 20.372], [0.282, 4.067, 17.096], [4.328, 4.254, 24.463], [5.763, 0.753, 22.94], [9.576, 0.756, 24.465], [3.239, 7.882, 20.516], [1.924, 9.505, 22.455], [8.56, 0.562, 20.62], [9.579, 4.256, 24.462], [3.038, 3.486, 17.83], [0.699, 7.612, 20.846], [9.895, 2.508, 22.647], [3.29, 6.292, 18.495], [10.091, 7.213, 17.136], [8.43, 9.503, 24.038], [9.9, 9.509, 22.649], [4.647, 2.503, 22.649], [7.236, 9.539, 20.334], [6.482, 4.246, 20.844], [7.173, 6.006, 22.454], [9.898, 6.006, 22.643], [3.4, 4.302, 20.199], [1.826, 7.049, 17.098], [5.878, 7.806, 20.763], [10.173, 4.263, 18.991], [8.429, 2.505, 24.04], [4.648, 9.502, 22.647], [7.174, 9.5, 22.456], [7.138, 4.258, 24.41], [1.888, 7.754, 24.406], [7.416, 10.146, 17.222], [1.924, 6.002, 22.45], [9.868, 7.698, 19.288], [0.902, 6.153, 18.814], [4.648, 6.003, 22.646], [0.512, 0.759, 22.939], [6.008, 0.69, 20.8], [3.239, 0.884, 20.287], [8.81, 5.718, 19.266], [2.139, 9.709, 20.335], [2.229, 2.508, 20.362], [9.58, 7.754, 24.459], [8.94, 2.836, 19.49], [0.515, 7.755, 22.934], [5.766, 7.753, 22.94], [3.179, 6.003, 24.035], [3.178, 2.505, 24.038], [4.328, 7.753, 24.463], [7.164, 6.098, 20.381], [3.18, 9.502, 24.037], [7.172, 2.504, 22.457], [7.135, 0.754, 24.41], [4.61, 7.882, 19.018], [4.646, 4.536, 18.323], [2.634, 3.34, 15.229], [3.23, 9.446, 18.465], [1.965, 7.496, 12.817], [5.973, 10.404, 14.303], [9.023, 4.395, 12.862], [5.018, 5.003, 16.544], [1.68, 2.838, 16.803], [4.074, 3.808, 13.023], [3.312, 9.918, 16.57], [3.575, 8.212, 13.478], [7.497, 0.201, 15.229], [0.916, 2.26, 18.722], [5.572, 6.818, 15.696], [4.128, 6.381, 14.064], [9.584, 8.647, 15.108], [9.704, 0.165, 16.94], [5.78, 6.105, 18.865], [2.133, 5.876, 15.677], [5.739, 3.135, 18.707], [1.148, 4.931, 13.394], [1.367, 9.033, 16.31], [9.361, 6.869, 9.699], [6.658, 10.015, 12.569], [7.464, 1.133, 18.342], [2.86, 4.827, 14.126]]}, "run_times": ["melt and quench of 2 cells with the learned potential PET-MAD, 64 runs (170 atoms): 2,376 to 5,275 s each on 4 vCPUs (AMD EPYC, Intel Xeon).", "r²SCAN relaxation, 128 runs (170 atoms): 103 to 959 s each on 16 vCPUs (AMD EPYC, Intel Xeon).", "HSE06 single point, 4 runs (170 atoms): 453 to 756 s each on 16 vCPUs (AMD EPYC, Intel Xeon)."]}